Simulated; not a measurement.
{"fragment": "Al(C2H5)I", "formula": "AlC2H5I", "face": "η₂-CuAl(001)", "about": "Part of a network of reactions for the thermal atomic layer deposition of CuAl on itself. The slab was cut from the crystal at rev-vdW-DF2's lattice (a = 12.064, b = 4.085, c = 6.914 Å), and is 11.3 Å thick, with its lowest 70% of atoms held and Al and Cu outermost. That cell is monoclinic, with β = 124.9°. In rev-vdW-DF2 it had the lowest surface energy of 43 endings of 6 low-index faces that aren't polar, each in its smallest cell, at chemical potentials midway between those of the film's equilibria with its two neighbouring solids. In rev-vdW-DF2's tests of this slab with Cl, CO and an adatom, a finer k-mesh than the energies' moved an energy of adsorption by up to 0.02 eV (1.6%), a wider cell (where the site was the same) by 0.01 eV (1.1%), and more held layers by 0.05 eV (3.6%), where the percentages are of those energies' mean size. The film is taken to be this form of the crystal, though it may grow in another, or be amorphous.", "method": "Plane-wave PAW DFT. rev-vdW-DF2 made the structures and vibrations, from starts that learned potentials proposed, and r²SCAN+rVV10, optB88-vdW and RPBE are single points on those structures. optB88-vdW is close kin to rev-vdW-DF2, so their agreement shows little, and RPBE has no dispersion, so it binds large fragments too weakly. A star marks what is adsorbed. Each fragment is alone in its cell on a clean face, where a film that grows is crowded and rough. Energies are electronic, with no zero-point energy unless they say so. The slab is Al60Cu55, with its lowest 80 atoms held, in a cell of 1.23 nm² by 30 Å, with a dipole correction. Its k-mesh is 2×2 shifted for structures and 3×3 shifted for energies, which are extrapolated from a Gaussian smearing of 0.2 eV. Each energy had a search for lower electronic states. rev-vdW-DF2's also tested for a magnet, and the other methods have spin only where it found one. Free molecules and solids were relaxed in rev-vdW-DF2 too, in cells and meshes of their own, and each method has one cutoff for them and the slab. Atoms count as bonded within 1.22 times the sum of their covalent radii plus 0.1 Å, and hollows of different stacking aren't told apart. Wavenumbers are with the slab held still, so by the reduced mass the stretch of a bond to one of its atoms is too low, by up to about half where that atom is much the lighter.", "search": "The learned potential PET-MAD relaxed 112 starts, which were made by docking it at random sites. It then tried 64 changes to the lowest. Another learned potential relaxed 144 more starts. DFT relaxed 5 of the proposed structures.", "known_errors": ["Against 9 binding energies of H, O and small molecules on Ru, Rh and Ir, derived from measurements, the mean absolute error was 0.33 eV (29% of the mean size) in rev-vdW-DF2, 0.49 (43%) in r²SCAN+rVV10, 0.33 (29%) in optB88-vdW and 0.29 (25%) in RPBE. In rev-vdW-DF2, all of them were too strong. RPBE's error is mostly that of NH₃ and two alkanes, which it binds too weakly or not at all. In rev-vdW-DF2, 7 differences between them of over 0.2 eV (0.61 on average) were 25% off, and 100% had the right sign. So rev-vdW-DF2 missed our pass mark (0.2 eV and 25%, with differences under 50% off and 85% right in sign). Trends between faces are barely tested. No measured case had a halogen, a precursor or a large ligand, or was on Mo or a compound.", "In all 26 whole reactions that were checked against tabulated enthalpies (of metal halides, carbonyls and RuO₄), all four methods put the way from the gaseous precursor to the film too far uphill, by a mean 1.6 to 1.9 eV a molecule (47% to 57% of the mean size). Their spread doesn't show this error, and how it's shared among the steps is unknown.", "A random 75 early fragments were searched again, about three times as hard and from another seed. In rev-vdW-DF2 that found a state over 0.1 eV lower (3% of a mean formation energy) in 6 of them, by at most 0.8 eV. The larger ones among them had had about 50 to 65 starts on PET-MAD, where later ones have 112."], "formation_energy_eV": {"reaction": "Al(solid) + 2 CH4(g) + HI(g) → Al(C2H5)I* + 2 H2(g)", "rev-vdW-DF2": -0.86, "r²SCAN+rVV10": -0.71, "optB88-vdW": -1.11, "RPBE": 0.04, "range": "1.15 eV, 169% of their mean size (0.40 eV without RPBE)", "signs": "differ, but only by RPBE's"}, "in_rev-vdW-DF2": {"bonded": "Al to 2 Al and 1 Cu; I to 1 Al", "bonds_to_the_slab_Å": {"Al1–Cu(s)": [2.48], "Al1–Al(s)": [2.74, 2.76], "I9–Al(s)": [2.74]}, "own_bonds_Å": {"Al1–C2": 1.99, "C2–H3": 1.1, "C2–H4": 1.1, "C2–C5": 1.53, "C5–H6": 1.1, "C5–H7": 1.1, "C5–H8": 1.1, "Al1–I9": 2.71}, "bader_charge_e": -0.02, "bader_charges_e": {"Al1": 1.41, "C2": -0.64, "H3": -0.01, "H4": -0.01, "C5": 0.03, "H6": -0.03, "H7": -0.01, "H8": -0.03, "I9": -0.74}, "work_function_eV": {"clean": 4.09, "with_it": 4.23}, "d_band_centre_of_the_bonded_atoms_when_clean_eV": -3.45, "largest_move_of_a_slab_atom_Å": 0.26, "poses_and_their_eV_above_it_on_the_structures_mesh": [["Al to 2 Al and 1 Cu; I to 1 Al", 0.0], ["Al to 2 Al and 1 Cu; I to 1 Al", 0.03], ["Al to 3 Al and 2 Cu; I to 1 Al", 0.05], ["Al to 1 Al and 1 Cu; I to 1 Al", 0.22]], "structure_Å": "Al1 0.00 0.00 2.01; C2 -0.54 -0.84 3.73; H3 0.39 -1.15 4.24; H4 -0.99 -0.05 4.36; C5 -1.49 -2.02 3.58; H6 -1.06 -2.83 2.96; H7 -1.76 -2.47 4.55; H8 -2.44 -1.73 3.09; I9 1.36 2.23 2.73; Cu(s) -0.65 -1.14 -0.10; Al(s) 1.86 -0.94 0.19; Al(s) -1.69 1.17 0.19; Al(s) 1.66 2.78 0.05"}, "run_times": ["a search for a fragment's poses with the learned potential PET-MAD (124 atoms): 1,000 s on 16 vCPUs (Intel Xeon).", "relaxations with a learned potential, and not DFT (124 atoms): 32 s on one shared H100.", "rev-vdW-DF2 relaxation of a slab, 6 runs (115 to 124 atoms): 109 to 928 s each on 16 vCPUs (AMD EPYC, Intel Xeon).", "rev-vdW-DF2 single point on a slab, with a search for lower electronic states, 4 runs (115 to 124 atoms): 36 to 907 s each on 16 vCPUs (AMD EPYC, Intel Xeon).", "r²SCAN+rVV10 single point on a slab, with a search for lower electronic states, 2 runs (115 to 124 atoms): 228 to 371 s each on 16 vCPUs (AMD EPYC).", "optB88-vdW single point on a slab, with a search for lower electronic states, 2 runs (115 to 124 atoms): 112 to 135 s each on 16 vCPUs (Intel Xeon).", "RPBE single point on a slab, with a search for lower electronic states, 2 runs (115 to 124 atoms): 58 to 85 s each on 16 vCPUs (AMD EPYC).", "rev-vdW-DF2 force constants of an adsorbate by finite differences in the DFT code, 2 runs (124 atoms): 680 to 1,046 s each on 16 vCPUs (AMD EPYC, Intel Xeon)."]}